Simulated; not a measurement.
{"material": "amorphous SiO₂/largely crystalline HfO₂ with an oxide layer of 50% Sc and 50% Te", "family": "dipole layers between amorphous silica and largely crystalline hafnia", "design": {"dopant": "Sc", "codopant": "Te", "share": 50}, "added_cations_1e14_per_cm2": {"Sc": 3.63, "Te": 3.63}, "method": "Learned potentials made this structure. NEP89 quenched the two films, and PET-MAD relaxed them, and then, with every mass set to 25 u, melted the middle of the stack at 5000 K, held it at 3200 K for 4.5 ps, cooled it to 1400 K in 9 ps and then to 100 K, and relaxed it. r²SCAN at 500 eV (PAW, Γ point, dipole correction) then relaxed it for up to 12 steps, towards 0.12 eV/Å. Atoms tagged 0 stayed where the potentials put them, and those tagged 2 moved as one body. The undoped stacks' and crystalline oxides' values were calculated beforehand in the DFT code, with the same PAW files. A threshold shift is the vacuum step of a blank, which is the same stack with a layer of HfO₂, less this stack's.", "check_against_measurements": "This method missed its check: for six elements, differences between mean shifts were 0.32 V off, where 0.25 was allowed and predicting no change gives 0.44. That supports a large change's direction, and not its size. The other quantities are unchecked. Measured with Sc alone, in other stacks: −0.05 V for a whole film of its oxide, with fixed charge taken out (Adachi et al., ECS Transactions 11(4), 157, 2007). No measured shift was compared for Te.", "limits": "There is no silicon channel, gate metal or fixed charge, and the layer was put at the interface by hand. The potentials have no explicit long-range electrostatics. PET-MAD's energies favour large dipoles more than r²SCAN's do, so it probably exaggerates differences between layers. The slab's free faces can set its gap. The melt's height is fixed by an assumed volume for each oxide, which the added thickness mostly repeats.", "note": "This is one small glass. Its step scatters from glass to glass by 0.6 to 1.2 V, depending on the layer, so only the mean of many is a prediction. A state's shares are as the DFT code divides it among the atoms, and another division would give other shares.", "zero_of_the_shifts": "The blank only adds HfO₂ to HfO₂, which should shift nothing, yet its vacuum step lies 0.26 ± 0.05 V from that of the stack with no layer, for an unknown cause. So the zero of these shifts is unsure by about that much, and those from the blank were mostly more negative than the measured ones.", "threshold_shift_of_all_cells_V": {"mean": -0.511, "standard_error": 0.065, "cells": 126, "mean_from_the_stack_with_no_layer": -0.248}, "r2SCAN": {"vacuum_step_hafnia_less_silica_eV": -1.635, "slab_gap_eV": 3.345, "highest_filled_state_shares": {"O": 0.77, "Si": 0.03, "Hf": 0.0, "Sc": 0.0, "Te": 0.19}, "lowest_empty_state_shares": {"O": 0.44, "Si": 0.01, "Hf": 0.1, "Sc": 0.01, "Te": 0.45}, "threshold_shift_V": -0.142, "largest_force_left_eV_per_angstrom": 0.093, "dopants": {"Sc": {"effective_coordination_number": 4.46, "oxygen_bond_angstrom": 2.044, "share_of_its_oxygens_on_Si": 0.33, "share_of_its_oxygens_on_Hf": 0.61}, "Te": {"effective_coordination_number": 3.23, "oxygen_bond_angstrom": 1.915, "share_of_its_oxygens_on_Si": 0.46, "share_of_its_oxygens_on_Hf": 0.31}}, "Si_O_Si_bridges": 41, "oxygens_on_one_Si": 14, "O_O_bonds": 0}, "structure_from_the_learned_potentials": {"cell_angstrom": [10.5, 10.5, 30.0], "elements": "O O Si O Si Si Si O O O O Si O O O O O O O Si O Si O Si O Si Si O O Si O Si O O O O O Si O O Si O Si Si O O Si O O O O Si Si O O O Si O Si O O O O O O O O Si O Si Si O O O O O Hf O O Hf Hf Hf O O Hf O O O O O Hf O O Hf Hf Hf Hf O O O O O Hf O Hf O O O Hf O O O O O O O Hf Hf Hf Hf Hf O Hf Hf O O O O O O Hf O O Hf O O O Hf O O Hf O O O Sc Sc O O Sc Te O O Te O O O O Te O O O O O Te O Sc", "tags": "1010111001001001011010101001001001000011101110100000010011100111011000101121211111112112222112121211112112212112222211111121211111112111122111111111111111111111111111", "positions_angstrom": [[3.422, 1.658, 10.27], [4.858, 1.587, 7.76], [5.08, 6.976, 9.639], [4.294, 5.002, 6.838], [0.382, 1.565, 12.888], [3.064, 2.435, 11.687], [1.408, 9.295, 13.727], [9.667, 4.363, 6.243], [8.791, 8.791, 8.386], [1.47, 2.458, 12.047], [9.619, 6.216, 7.906], [8.195, 3.984, 6.863], [6.092, 5.268, 12.688], [8.882, 0.385, 5.291], [7.023, 5.058, 6.507], [9.378, 1.362, 12.316], [2.601, 3.229, 6.027], [3.653, 1.441, 12.885], [7.815, 2.484, 10.665], [2.325, 1.642, 6.128], [9.079, 6.579, 13.524], [7.65, 1.052, 6.137], [4.388, 6.212, 10.891], [9.894, 7.629, 8.642], [3.05, 9.411, 13.711], [5.708, 5.776, 7.095], [1.197, 8.036, 6.367], [3.331, 7.725, 15.848], [0.794, 8.129, 7.964], [0.125, 5.529, 6.812], [6.041, 8.197, 10.142], [8.999, 10.402, 8.392], [2.305, 1.253, 7.731], [0.728, 9.535, 15.207], [0.942, 1.291, 5.385], [7.701, 0.554, 7.689], [5.988, 5.991, 8.683], [3.509, 1.893, 8.637], [7.221, 10.438, 11.288], [0.648, 5.419, 12.387], [4.536, 5.318, 12.267], [0.524, 9.231, 5.514], [6.24, 9.137, 11.464], [4.162, 10.389, 13.001], [3.751, 5.145, 15.98], [8.339, 3.732, 8.46], [4.055, 6.432, 15.076], [3.242, 3.494, 8.647], [4.696, 9.592, 7.203], [5.389, 7.23, 6.434], [7.774, 2.646, 6.084], [4.857, 0.524, 6.502], [4.173, 8.086, 7.111], [10.389, 3.36, 10.061], [3.883, 7.493, 8.605], [3.593, 0.827, 5.518], [8.783, 3.6, 9.986], [7.821, 6.086, 20.398], [0.166, 6.512, 13.533], [1.544, 5.079, 7.472], [6.196, 0.616, 5.604], [8.827, 5.088, 10.722], [3.77, 3.88, 11.905], [10.142, 7.306, 10.21], [0.556, 6.672, 5.746], [9.302, 0.445, 9.864], [3.741, 6.086, 13.507], [10.387, 0.167, 5.871], [2.803, 8.039, 6.25], [2.924, 4.26, 7.242], [8.399, 1.017, 11.074], [10.269, 0.291, 7.482], [0.499, 7.766, 20.581], [8.48, 0.885, 21.897], [6.088, 4.387, 22.885], [7.311, 5.218, 15.529], [1.813, 6.134, 23.862], [5.034, 6.149, 21.428], [5.181, 5.695, 18.206], [1.54, 6.066, 20.132], [3.035, 8.028, 17.912], [3.731, 4.455, 17.868], [0.994, 0.07, 12.852], [8.486, 7.948, 21.921], [9.498, 0.885, 23.64], [4.872, 2.813, 17.442], [8.059, 0.758, 18.187], [6.086, 0.887, 22.892], [8.284, 2.635, 23.986], [3.142, 7.885, 23.823], [6.976, 6.14, 22.267], [5.595, 3.173, 14.454], [2.326, 9.846, 18.373], [1.813, 9.631, 23.865], [4.072, 7.877, 21.963], [6.976, 2.636, 22.267], [1.509, 2.637, 20.118], [8.282, 6.129, 23.982], [0.184, 3.973, 16.617], [9.98, 6.021, 18.86], [10.0, 9.583, 19.195], [0.562, 0.857, 20.692], [9.5, 4.386, 23.627], [10.014, 2.596, 19.265], [6.814, 2.395, 18.155], [3.138, 0.883, 23.813], [0.061, 2.627, 22.923], [7.608, 9.584, 20.262], [6.976, 9.637, 22.27], [8.502, 4.234, 21.89], [2.544, 6.139, 21.971], [8.282, 9.631, 23.993], [0.06, 6.133, 22.926], [0.06, 9.631, 22.935], [6.086, 7.887, 22.894], [0.773, 4.38, 24.699], [4.065, 4.391, 21.948], [4.079, 0.904, 21.96], [6.696, 9.638, 18.343], [8.984, 4.335, 19.873], [0.351, 5.974, 16.85], [7.552, 2.577, 20.166], [9.498, 7.885, 23.635], [8.972, 7.782, 19.93], [3.14, 4.387, 23.811], [0.521, 4.419, 20.623], [5.598, 0.796, 18.842], [2.536, 9.563, 21.977], [6.864, 9.602, 16.341], [4.904, 8.734, 17.799], [5.096, 9.199, 15.683], [5.013, 9.626, 21.422], [0.773, 0.885, 24.709], [9.108, 0.863, 19.933], [9.307, 7.324, 16.257], [0.888, 7.927, 13.11], [3.112, 4.42, 19.986], [1.812, 2.632, 23.86], [0.772, 7.88, 24.707], [4.73, 9.776, 11.654], [1.455, 9.622, 20.19], [3.024, 7.78, 19.952], [2.119, 5.972, 18.065], [2.534, 2.719, 21.992], [6.953, 6.016, 17.494], [3.703, 1.034, 18.247], [7.697, 4.312, 18.243], [0.115, 2.166, 14.386], [7.132, 6.654, 13.685], [10.014, 9.028, 16.649], [3.982, 0.311, 16.359], [2.231, 2.641, 18.184], [0.872, 2.278, 16.219], [0.828, 6.083, 14.948], [3.036, 0.999, 20.188], [5.03, 2.652, 21.429], [7.514, 2.41, 16.23], [7.406, 3.501, 14.709], [2.516, 2.683, 15.458], [0.935, 7.981, 17.367], [5.57, 7.156, 15.137], [5.266, 0.094, 14.166], [6.674, 8.304, 12.742], [0.265, 5.38, 10.523], [7.677, 7.792, 18.331], [4.307, 1.891, 15.15]]}, "structure_after_r2SCAN": {"cell_angstrom": [10.5, 10.5, 30.0], "elements": "O O Si O Si Si Si O O O O Si O O O O O O O Si O Si O Si O Si Si O O Si O Si O O O O O Si O O Si O Si Si O O Si O O O O Si Si O O O Si O Si O O O O O O O O Si O Si Si O O O O O Hf O O Hf Hf Hf O O Hf O O O O O Hf O O Hf Hf Hf Hf O O O O O Hf O Hf O O O Hf O O O O O O O Hf Hf Hf Hf Hf O Hf Hf O O O O O O Hf O O Hf O O O Hf O O Hf O O O Sc Sc O O Sc Te O O Te O O O O Te O O O O O Te O Sc", "tags": "1010111001001001011010101001001001000011101110100000010011100111011000101121211111112112222112121211112112212112222211111121211111112111122111111111111111111111111111", "positions_angstrom": [[3.439, 1.566, 10.236], [4.858, 1.587, 7.76], [5.074, 6.95, 9.627], [4.294, 5.002, 6.838], [0.408, 1.386, 12.863], [3.079, 2.294, 11.664], [1.463, 9.084, 13.641], [9.667, 4.363, 6.243], [8.791, 8.791, 8.386], [1.489, 2.266, 12.016], [9.619, 6.216, 7.906], [8.195, 3.984, 6.863], [6.101, 5.093, 12.56], [8.882, 0.385, 5.291], [7.023, 5.058, 6.507], [9.382, 1.3, 12.324], [2.601, 3.229, 6.027], [3.692, 1.291, 12.84], [7.803, 2.432, 10.675], [2.325, 1.642, 6.128], [9.134, 6.394, 13.517], [7.65, 1.052, 6.137], [4.37, 6.137, 10.839], [9.894, 7.629, 8.642], [3.091, 9.226, 13.546], [5.708, 5.776, 7.095], [1.197, 8.036, 6.367], [3.446, 7.416, 15.729], [0.794, 8.129, 7.964], [0.125, 5.529, 6.812], [6.102, 8.114, 10.116], [8.999, 10.402, 8.392], [2.305, 1.253, 7.731], [0.957, 9.261, 15.188], [0.942, 1.291, 5.385], [7.701, 0.554, 7.689], [5.988, 5.991, 8.683], [3.509, 1.893, 8.637], [7.275, 10.345, 11.324], [0.636, 5.227, 12.289], [4.545, 5.167, 12.152], [0.524, 9.231, 5.514], [6.291, 9.04, 11.441], [4.198, 10.241, 12.909], [3.914, 4.815, 15.846], [8.339, 3.732, 8.46], [4.155, 6.128, 14.961], [3.242, 3.494, 8.647], [4.696, 9.592, 7.203], [5.389, 7.23, 6.434], [7.774, 2.646, 6.084], [4.857, 0.524, 6.502], [4.173, 8.086, 7.111], [10.361, 3.322, 10.062], [3.883, 7.493, 8.605], [3.593, 0.827, 5.518], [8.755, 3.567, 9.993], [7.954, 5.615, 20.276], [0.22, 6.288, 13.476], [1.544, 5.079, 7.472], [6.196, 0.616, 5.604], [8.801, 5.059, 10.709], [3.777, 3.741, 11.821], [10.115, 7.284, 10.206], [0.556, 6.672, 5.746], [9.312, 0.437, 9.862], [3.75, 5.877, 13.41], [10.387, 0.167, 5.871], [2.803, 8.039, 6.25], [2.924, 4.26, 7.242], [8.403, 0.967, 11.079], [10.269, 0.291, 7.482], [0.65, 7.297, 20.467], [8.636, 0.412, 21.779], [6.245, 3.905, 22.76], [7.41, 4.891, 15.477], [1.97, 5.651, 23.737], [5.198, 5.666, 21.307], [5.205, 5.383, 18.109], [1.715, 5.607, 20.021], [3.242, 7.576, 17.805], [3.843, 4.054, 17.72], [0.929, -0.143, 12.825], [8.639, 7.469, 21.793], [9.655, 0.402, 23.515], [5.041, 2.435, 17.307], [8.237, 0.321, 18.046], [6.244, 0.404, 22.767], [8.441, 2.152, 23.861], [3.3, 7.403, 23.698], [7.133, 5.657, 22.142], [5.801, 2.847, 14.336], [2.537, 9.395, 18.29], [1.97, 9.148, 23.74], [4.234, 7.394, 21.844], [7.134, 2.154, 22.142], [1.655, 2.17, 20.017], [8.439, 5.647, 23.857], [0.325, 3.631, 16.601], [10.086, 5.598, 18.748], [10.158, 9.104, 19.045], [0.708, 0.368, 20.563], [9.657, 3.903, 23.502], [10.172, 2.134, 19.159], [6.987, 1.959, 18.014], [3.296, 0.401, 23.688], [0.219, 2.145, 22.798], [7.774, 9.14, 20.134], [7.134, 9.155, 22.145], [8.662, 3.759, 21.761], [2.71, 5.661, 21.855], [8.439, 9.149, 23.868], [0.218, 5.65, 22.801], [0.218, 9.148, 22.81], [6.243, 7.404, 22.769], [0.93, 3.898, 24.574], [4.226, 3.91, 21.826], [4.241, 0.42, 21.842], [6.859, 9.213, 18.187], [9.138, 3.877, 19.746], [0.463, 5.645, 16.754], [7.719, 2.101, 20.04], [9.656, 7.403, 23.51], [9.109, 7.304, 19.8], [3.298, 3.904, 23.686], [0.673, 3.973, 20.493], [5.773, 0.383, 18.708], [2.7, 9.086, 21.855], [6.994, 9.255, 16.186], [5.059, 8.38, 17.642], [5.23, 8.891, 15.519], [5.178, 9.142, 21.287], [0.93, 0.403, 24.584], [9.255, 0.401, 19.814], [9.484, 7.063, 16.228], [0.936, 7.703, 13.061], [3.278, 3.965, 19.861], [1.969, 2.15, 23.735], [0.929, 7.397, 24.582], [4.778, 9.684, 11.548], [1.623, 9.138, 20.072], [3.192, 7.306, 19.852], [2.249, 5.531, 17.944], [2.689, 2.254, 21.875], [7.029, 5.597, 17.439], [3.864, 0.598, 18.15], [7.795, 3.882, 18.156], [0.21, 1.974, 14.374], [7.184, 6.439, 13.54], [10.257, 8.73, 16.623], [4.118, -0.014, 16.243], [2.377, 2.198, 18.094], [1.005, 1.951, 16.167], [0.903, 5.763, 14.847], [3.193, 0.55, 20.086], [5.191, 2.17, 21.309], [7.695, 2.053, 16.096], [7.587, 3.206, 14.628], [2.65, 2.405, 15.443], [1.145, 7.602, 17.295], [5.673, 6.833, 15.002], [5.324, -0.13, 14.062], [6.665, 8.159, 12.718], [0.232, 5.334, 10.446], [7.76, 7.346, 18.234], [4.468, 1.64, 15.132]]}, "run_times": ["melt and quench of 2 cells with the learned potential PET-MAD, 64 runs (166 atoms): 2,055 to 4,814 s each on 4 vCPUs (AMD EPYC, Intel Xeon).", "r²SCAN relaxation, 128 runs (166 atoms): 116 to 928 s each on 16 vCPUs (AMD EPYC, Intel Xeon).", "HSE06 single point, 4 runs (166 atoms): 445 to 542 s each on 16 vCPUs (AMD EPYC)."]}